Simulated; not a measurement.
{"formula": "NaCuPd2F8", "space_group": "C2/m", "property": "a calculation that gave no result", "of": {"calculation": "magnetocrystalline anisotropy", "settings": {"functional": "r2SCAN", "self-consistent": false}}, "method": {"name": "magnetocrystalline anisotropy, for the crystal as relaxed in r²SCAN+U (U = 3 eV on Cu)", "program": "dft"}, "notes": ["The remaining notes are on the crystal's structure and ground state.", "r²SCAN+U can choose the wrong magnetic order, or give one to a crystal that really has none.", "Where Cu is beyond divalent, the gap and the moments can be false: r²SCAN with a U gave both to LaCuO₃, whose films are paramagnetic metals (Wang et al., arXiv:2504.07369, 2025)."], "caution": "The crystal's structure or ground state is in some doubt; see the notes after the results.", "structure": {"cell": {"a": 6.785, "b": 6.54, "c": 7.034, "beta": 94.92}, "sites": [["Na", "2a", 0, 0, 0], ["Cu", "2c", 0, 0, 0.5], ["Pd", "4i", 0.4869, 0, 0.7431], ["F", "4i", 0.2823, 0, 0.5184], ["F", "4i", 0.3231, 0, 0.0335], ["F", "8j", 0.0057, 0.1999, 0.2669]], "relaxed_in": "r²SCAN+U (U = 3 eV on Cu)", "starting_structure": "a calculated one from the Alexandria database"}, "ground_state": {"method": "r²SCAN+U", "program": "dft", "energy_above_hull_meV_per_atom": 58, "magnetic_order": "antiferromagnetic"}, "notes_on_the_results": {"notes": ["The anisotropy is not settled, since second variation couldn't be solved, and self-consistent runs alone aren't made for an order of so low a symmetry. The finest k-mesh has 48 points, with a smearing of 0.05 eV.", "The remaining notes are on the crystal's structure and ground state.", "The crystal has moments on Pd, which has no U, and in our tests on such compounds the gap in r²SCAN+U was typically a third of HSE06's."]}, "run_times": {"this_calculation": ["r²SCAN single point with force-theorem magnetic anisotropy, stopped by an error (24 atoms, 48 k-points, spin-polarised): 82 s on 16 vCPUs (Intel Xeon).", "r²SCAN single point (24 atoms, 48 k-points, spin-polarised): 30 s on 16 vCPUs (Intel Xeon).", "pymatgen, Ewald sums of magnetic dipoles: 1 s on 4 vCPUs (Intel Xeon).", "Together these used 30 vCPU-minutes."]}}